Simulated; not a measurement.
{"property": "XPS core-level shifts at a defect", "host": "germanium", "formula": "Ge", "space_group": "Fd-3m", "defect": "Cd on a site of Ge", "symbol": "Cd_Ge(-2)", "charge": -2, "series": ["Core-level shifts of the host's atoms around a guest on a site of Ge in germanium"], "method": "Every value is calculated by DFT, and not measured, in the plane-wave PAW program VASP 6.6.1. The cell has 216 sites, on the measured lattice (at 298 K, doi:10.1107/S0021889875010965), with one mean-value k-point, a cutoff of 410 eV, a finer grid for the density than usual and the PAW files Cd and Ge_GW. The Ge that gets a hole has Ge_d_GW instead, whose d shell is in the valence, both with the hole and without, but not in the relaxation or the table of atoms. The start is the lowest state of this charge in an earlier search of many sites, shapes and spins, in r²SCAN and HSE06. Its relaxation is in the meta-GGA r²SCAN, as a closed shell. That state's bonds, charges and core levels are used to choose at most three atoms, within 5.5 Å of the defect. On that structure, r²SCAN, the screened hybrid HSE06 and the GGA PBEsol give each one's binding energy as the difference of two total energies (ΔSCF), without and with a whole core hole. Its electron leaves the cell, the valence electrons relax, and the atoms and the other core electrons are held. The hole has no spin, and there is no spin–orbit coupling. Such an energy holds a constant of the PAW file, so only its shift is given, from a reference in the same supercell. Our own code aligns each cell with the perfect one by its far atoms' core levels, and takes out the potential of a charged defect's images, as Kumagai and Oba's point charges (Phys. Rev. B 89, 195205) in the crystal's calculated static permittivity. Bader charges are from critic2, with the smooth valence density summed in the whole density's basins, so they can differ from all-electron ones. The warm-ups start from neutral atoms' density, which in a charged cell draws a harmless warning from VASP's mixer (BRMIX).", "definitions": "A positive shift is to a higher binding energy. It's that between two peaks of one sample, with one Fermi level, in the limit of few defects. A defect that moves the Fermi level also moves all the peaks together, which isn't counted. A charged defect's own potential is counted, with no screening by free carriers or by a nearby defect of the other sign. The initial-state part is from the Kohn–Sham core level in the ground state, and the screening part is the rest, which is negative where the electrons screen the hole better than at the reference. The final state is the one that an SCF with a closed shell reached, and there are no satellites, widths or intensities. Few atoms lie beside a dilute defect, so a shift doesn't show that its peak could be seen. A small v is a vacancy.", "lab_check": "This method missed its lab check, whose mark was a mean miss of 25%. On 36 shifts of a host's atom with one or two known bonds changed, r²SCAN's mean miss was 0.63 eV, or 56% of the measured shifts' mean size (59% in HSE06 and 52% in PBEsol). Of the 34 that were measured at 0.3 eV or more, it gave 33 the right sign and 1 almost no shift, but it gave the smaller shift of Si–H in silicon the wrong sign. All are lines of O, C, Si, Ge or As, so no metal's line was checked, and none was measured at a lone defect in a bulk crystal. They are of the same bond at a surface, at an interface or in a film, where its strain, screening and charge differ. Our shift was too large in 13 of the 14 where our defect was charged (mostly O–H), and too small in 15 of the 22 where it was neutral. On 6 shifts between two forms of a guest, mostly in heavily doped or implanted samples, r²SCAN's mean miss was 2.55 eV (89%), with every sign right. Most of that miss is from two shifts in SiO₂ between forms of opposite charge, which it made about 2.5 times too large.", "known_error": "In our tests in r²SCAN, a cell about twice as large moved 35 shifts at 16 charged defects by a mean 0.02 eV (1.5% of their mean size) and at most 0.08, and 12 shifts at 6 neutral ones by a mean 0.04 eV (6%) and at most 0.15, at a deep defect in silicon. A cutoff of 600 eV with harder PAW files for the light elements moved 20 shifts by a mean 0.01 eV (0.7%). Like atoms' core levels in the perfect cells differ by up to 0.04 eV, and mostly by under 0.01, so a shift of under 0.1 eV means little. Searching 47 defects again, with three times the random moves, found a state that was over 0.1 eV lower at 5 of their 154 stable charges (3%), all in oxides.", "notes": ["Cd's own line isn't given, as this defect is the reference for Cd's other forms in this crystal.", "With one k-point, atoms that should be alike beside a deep defect in silicon can differ in their places and shifts, and the most shifted of them is the one given. This host's narrow gap probably gives it the same error."], "lines": [{"line": "Ge 2p", "atom": "Ge3", "which": "the Ge whose bonds the defect changes most, or one of several such, which is on or near a site of its own, 2.5 Å from the nearest part of the defect", "neighbours_in_r²SCAN": "3 Ge at 2.42 to 2.43 Å and 1 Cd at 2.51 Å", "Bader_charge_in_r²SCAN_e": -0.07, "against": "the line of Ge in the perfect crystal", "shift_eV": {"r²SCAN": -1.02, "HSE06": -1.04, "PBEsol": -0.92}, "agreement_between_methods": "The three methods agree on the sign. They span 0.12 eV, or 12% of their mean size.", "parts_in_r²SCAN_eV": {"initial_state": -1.0, "screening": -0.02}, "alignment_and_images_included_in_r²SCAN_eV": -0.29, "reference_sites_in_r²SCAN": [{"neighbours": "4 Ge at 2.45 Å", "Bader_charge_e": 0.0}]}], "structure_in_r²SCAN": {"shape": "One Cd lies on a 4-fold site of Ge, with 4 Ge at 2.51 Å.", "largest_force_eV_per_Å": 0.02, "triplet_above_the_closed_shell_at_this_structure_and_k_point_eV": 0.54, "primitive_cell_Å": ["0.0000 2.8289 -2.8289", "-2.8285 -2.8288 0.0000", "0.0000 2.8289 2.8289"], "supercell_matrix": [[3, 6, 3], [3, 0, 3], [3, 0, -3]], "nearest_image_Å": 17}, "run_times": ["r²SCAN relaxation in VASP, with core levels and a triplet's single point (216 atoms): 1,651 s on 16 vCPUs (AMD EPYC).", "r²SCAN relaxation of the perfect cell in VASP, with core levels (216 atoms): 403 s on 16 vCPUs (AMD EPYC).", "r²SCAN single point in VASP, and its Bader charges in critic2, 2 runs (216 atoms): 897 to 1,169 s each on 16 vCPUs (AMD EPYC).", "r²SCAN single points without a core hole and with each, in VASP, from a semilocal warm-up, 2 runs (216 atoms): 882 to 1,184 s each on 16 vCPUs (AMD EPYC).", "HSE06 single point without a core hole, in VASP, from a semilocal warm-up, 3 runs (216 atoms): 1,335 to 2,067 s each on 16 vCPUs (AMD EPYC, Intel Xeon).", "HSE06 single point with a core hole, in VASP, from a semilocal warm-up, 2 runs (216 atoms): 1,995 to 2,284 s each on 16 vCPUs (AMD EPYC, Intel Xeon).", "PBEsol single points without a core hole and with each, in VASP, from a semilocal warm-up, 2 runs (216 atoms): 379 to 532 s each on 16 vCPUs (AMD EPYC).", "PBEsol single point without a core hole, in VASP, from a semilocal warm-up (216 atoms): 180 s on 16 vCPUs (AMD EPYC)."]}